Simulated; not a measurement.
{"step": "AlH3* → AlH2* + H*", "face": "CoAl(110)", "about": "Part of a network of reactions for the thermal atomic layer deposition of CoAl on itself. The slab was cut from the crystal at rev-vdW-DF2's lattice (a = 2.839 Å), and is 6.2 Å thick, with its lowest 50% of atoms held and Al and Co outermost. It's the face that NiAl and RhAl have lowest in rev-vdW-DF2, and its surface energy is 5% above that of CoAl's own lowest, (210), at the middle of the film's range of chemical potentials. In rev-vdW-DF2's tests of this slab with Cl, CO and an adatom, a finer k-mesh than the energies' moved an energy of adsorption by up to 0.02 eV (0.8%), a wider cell (where the site was the same) by 0.006 eV (0.3%), and more held layers by 0.04 eV (1.9%), where the percentages are of those energies' mean size. The clean slab has no moment in rev-vdW-DF2, but r²SCAN+rVV10 has a magnetic state that is 41 meV an atom lower, which isn't used.", "method": "Plane-wave PAW DFT in our DFT code. rev-vdW-DF2 made the structures and vibrations, from starts that learned potentials proposed, and r²SCAN+rVV10, optB88-vdW and RPBE are single points on those structures. optB88-vdW is close kin to rev-vdW-DF2, so their agreement shows little, and RPBE has no dispersion, so it binds large fragments too weakly. A star marks what is adsorbed. Each fragment is alone in its cell on a clean face, where a film that grows is crowded and rough. Energies are electronic, with no zero-point energy unless they say so. The slab is Al32Co32, with its lowest 32 atoms held, in a cell of 0.91 nm² by 22.5 Å, with a dipole correction. Its k-mesh is 2×2 shifted for structures and 3×3 shifted for energies, which are extrapolated from a Gaussian smearing of 0.2 eV. Each energy had a search for lower electronic states. rev-vdW-DF2's also tested for a magnet, and the other methods have spin only where it found one. Wavenumbers are with the slab held still, so by the reduced mass the stretch of a bond to one of its atoms is too low, by up to about half where that atom is much the lighter. Reactants and products are each at their lowest found, and apart, from runs that aren't among those timed here. Free molecules and solids were relaxed in rev-vdW-DF2 too, in cells and meshes of their own, and each method has one cutoff for them and the slab. Atoms count as bonded within 1.22 times the sum of their covalent radii plus 0.1 Å, and hollows of different stacking aren't told apart.", "search": "The learned potential PET-MAD began 18 scans and 40 guesses with the bonds half made, and refined the lowest, which it also tried at 24 other places. Another learned potential climbed from 32 copies of the lowest tops. DFT tried 1 of the lowest paths, and a lower one may exist. Moves between sites and conformers are taken to be faster than the step. One calculator jumped between all these structures, which is the likely cause of any warning on its trajectory's energy.", "known_errors": ["Against 15 barriers of small molecules on Ru, Rh, Ir and NiAl, derived from measurements (three are those of functionals that match molecular beams, one of them RPBE), the mean absolute error was 0.41 eV (46% of the mean size) in rev-vdW-DF2, 0.50 (55%) in r²SCAN+rVV10, 0.35 (39%) in optB88-vdW and 0.16 (18%) in RPBE. On average rev-vdW-DF2 put the 7 from the gas 0.56 eV (77%) too low, the 5 splittings on the surface 0.29 eV (31%) too low and the 3 recombinations 0.28 eV (22%) too high. In rev-vdW-DF2, 29 differences between them of over 0.2 eV (0.87 on average) were 58% off, and 86% had the right sign. So rev-vdW-DF2 missed our pass mark (0.2 eV and 25%, with differences under 50% off and 85% right in sign). RPBE met it. Trends between faces are barely tested. No measured case had a halogen, a precursor or a large ligand, or was on Mo or a silicide.", "In all 26 whole reactions that were checked against tabulated enthalpies (of metal halides, carbonyls and RuO₄), all four methods put the way from the gaseous precursor to the film too far uphill, by a mean 1.6 to 1.9 eV a molecule (47% to 57% of the mean size). Their spread doesn't show this error, and how it's shared among the steps is unknown.", "A random 162 steps were searched again on PET-MAD alone, about three times as hard and from another seed. In rev-vdW-DF2 its top was over 0.1 eV lower (about 14% of a typical barrier) in 24, and that much higher in 11. Only 10 of the lower ones were converged saddles that lead to the products, and those were at most 0.5 eV lower.", "As a test of the program alone, VASP made r²SCAN+rVV10 single points on the same structures for 1099 steps of smaller fragments without spin. Its barriers differed from our DFT code's by a mean 0.004 eV (0.6% of their mean size), and by at most 0.03."], "outcome": "The top is a saddle that was converged on DFT's forces, with a negative curvature along its mode. DFT relaxations from its two sides gave the structures before and after it. Those could stop at 0.05 eV/Å, so either may be a shelf and no true minimum.", "top_above_the_reactants_eV": {"rev-vdW-DF2": 0.01, "r²SCAN+rVV10": 0.02, "optB88-vdW": 0.02, "RPBE": 0.01, "range": "0.01 eV, of values near zero (0.01 eV without RPBE)"}, "top_above_the_free_molecule_eV": {"rev-vdW-DF2": -3.62, "r²SCAN+rVV10": -4.14, "optB88-vdW": -3.41, "RPBE": -3.1, "range": "1.04 eV, 29% of their mean size (0.73 eV without RPBE)", "signs": "agree"}, "reaction_energy_eV": {"rev-vdW-DF2": -0.16, "r²SCAN+rVV10": -0.15, "optB88-vdW": -0.16, "RPBE": -0.16, "range": "0.01 eV, 6% of their mean size (0.01 eV without RPBE)", "signs": "agree"}, "rates": {"about": "By transition-state theory, at kT/h over the highest in free energy of the top and the two sides, with no tunnelling, diffusion or count of equivalent paths. Where two fragments meet, a constant is per site, and is to be multiplied by both coverages. The adsorbate's atoms vibrate harmonically on a rigid slab, with imaginary modes and those under 50 cm⁻¹ raised to that, which understates the entropy of what is loosely bound.", "°C": [200, 300, 400], "forward": {"rev-vdW-DF2_zero_point_change_to_the_top_eV": -0.03, "rev-vdW-DF2_prefactor_over_the_top_at_300_°C_per_s": "9.0e+12", "log10_rate_constant_per_s": {"rev-vdW-DF2": [13.0, 13.1, 13.1], "r²SCAN+rVV10": [13.0, 13.1, 13.1], "optB88-vdW": [13.0, 13.1, 13.1], "RPBE": [13.0, 13.1, 13.1], "range": [0.0, 0.0, 0.0], "range_without_RPBE": [0.0, 0.0, 0.0]}}, "backward": {"rev-vdW-DF2_zero_point_change_to_the_top_eV": -0.03, "rev-vdW-DF2_prefactor_over_the_top_at_300_°C_per_s": "1.4e+13", "log10_rate_constant_per_s": {"rev-vdW-DF2": [11.4, 11.8, 12.1], "r²SCAN+rVV10": [11.5, 11.9, 12.2], "optB88-vdW": [11.5, 11.9, 12.1], "RPBE": [11.5, 11.9, 12.2], "range": [0.1, 0.1, 0.1], "range_without_RPBE": [0.1, 0.1, 0.1]}}, "from_the_gas": {"about": "Of an ideal gas that is trapped at every collision, and then either leaves or takes this step, on 15 sites a nm².", "collisions_per_site_and_s_at_10_Pa": [15000.0, 13000.0, 12000.0], "log10_chance_per_collision": {"rev-vdW-DF2": [0.0, 0.0, 0.0], "r²SCAN+rVV10": [0.0, 0.0, 0.0], "optB88-vdW": [0.0, 0.0, 0.0], "RPBE": [0.0, 0.0, 0.0], "range": [0.0, 0.0, 0.0], "range_without_RPBE": [0.0, 0.0, 0.0]}}}, "in_rev-vdW-DF2": {"apart": {"AlH3*": "Al to 2 Al and 2 Co; H to 1 Co (×2)", "AlH2*": "Al to 2 Al and 2 Co; H to 1 Co", "H*": "H to 2 Co"}, "along_the_path": {"before": {"eV_against_the_top_on_the_structures_mesh": -0.01, "parting_Al1–H2_Å": 1.99, "bonded": "Al to 2 Al and 2 Co; H to 1 Co (×2)"}, "top": {"eV_against_the_top_on_the_structures_mesh": 0.0, "parting_Al1–H2_Å": 2.23, "bonded": "Al to 2 Al and 2 Co; H to 1 Co (×2)"}, "after": {"eV_against_the_top_on_the_structures_mesh": -0.14, "parting_Al1–H2_Å": 2.92, "bonded": "Al to 2 Al and 2 Co; H to 2 Co; H to 1 Co"}}, "at_the_top": {"bonds_to_the_slab_Å": {"Al1–Co(s)": [2.33, 2.36], "Al1–Al(s)": [2.8, 2.81], "H2–Co(s)": [1.53], "H3–Co(s)": [1.53]}, "own_bonds_Å": {"Al1–H3": 1.97, "Al1–H4": 1.58}, "bader_charge_e": 0.41, "bader_charges_e": {"Al1": 1.78, "H2": -0.29, "H3": -0.39, "H4": -0.69}, "work_function_eV": {"clean": 5.0, "with_it": 4.9}, "d_band_centre_of_the_bonded_atoms_when_clean_eV": -0.72, "largest_move_of_a_slab_atom_Å": 0.15, "wavenumbers_cm-1": "334i 138 179 196 263 328 416 509 644 1755 1759 1904", "structure_Å": "Al1 0.00 0.00 1.78; H2 1.14 1.84 1.24; H3 -1.13 -1.57 1.41; H4 0.02 0.05 3.36; Al(s) -1.73 1.16 -0.10; Al(s) 1.67 -1.24 -0.09; Co(s) 0.81 1.14 -0.08; Co(s) -0.86 -1.21 -0.05"}}, "notes": ["No barrier was sought between the gas and its adsorbed state."], "run_times": ["a search for a fragment's poses with the learned potential PET-MAD (68 atoms): 148 s on 16 vCPUs (AMD EPYC).", "a search for a step's saddles with the learned potential PET-MAD (68 atoms): 428 s on 16 vCPUs (AMD EPYC).", "rev-vdW-DF2 search for a saddle and its ends in our DFT code, with the learned potential PET-MAD choosing the steps (68 atoms): 207 s on 16 vCPUs (Intel Xeon).", "rev-vdW-DF2 relaxation of a slab in our DFT code (64 atoms): 17 s on 16 vCPUs (AMD EPYC).", "rev-vdW-DF2 single point on a slab in our DFT code, with a search for lower electronic states, 3 runs (64 to 68 atoms): 11 to 454 s each on 16 vCPUs (AMD EPYC).", "r²SCAN+rVV10 single point on a slab in our DFT code, with a search for lower electronic states, 2 runs (64 to 68 atoms): 62 to 139 s each on 16 vCPUs (AMD EPYC).", "optB88-vdW single point on a slab in our DFT code, with a search for lower electronic states, 2 runs (64 to 68 atoms): 23 to 75 s each on 16 vCPUs (AMD EPYC, Intel Xeon).", "RPBE single point on a slab in our DFT code, with a search for lower electronic states, 2 runs (64 to 68 atoms): 15 to 29 s each on 16 vCPUs (AMD EPYC).", "searches for saddles and their ends with a learned potential, and not DFT (68 atoms): 15 s on one shared H100.", "rev-vdW-DF2 force constants of an adsorbate by finite differences in our DFT code (68 atoms): 275 s on 16 vCPUs (AMD EPYC)."]}